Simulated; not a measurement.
{"formula": "Pd5Bi2Sb2", "space_group": "C2/m", "property": "plasma frequency and Fermi velocity", "method": {"name": "r²SCAN", "program": "The DFT code and BoltzTraP2 26.3.1", "known_error": "In our tests on 28 metals, its plasma frequencies missed the measured ones by 13% in the median and were mostly too high, most of all in the magnets Fe and FeSn, at 1.7 and 2.6 times the measured."}, "notes": ["BoltzTraP2 interpolated the bands from 7031 irreducible k-points. The sums over the Fermi surface are at 300 K, without spin–orbit coupling. The plasma frequency is Drude's, unscreened. All electrons are taken to have one mean free path λ, which isn't calculated. Correlations that make electrons heavier are left out."], "caution": "The crystal's structure or ground state is in some doubt; see the notes after the results.", "structure": {"cell": {"a": 14.669, "b": 3.42, "c": 8.104, "beta": 118.38}, "sites": [["Pd", "2a", 0, 0, 0], ["Pd", "4i", 0.1365, 0, 0.7389], ["Pd", "4i", 0.2158, 0, 0.3266], ["Bi", "4i", 0.4224, 0, 0.6042], ["Sb", "4i", 0.346, 0, 0.9737]], "relaxed_in": "r²SCAN", "starting_structure": "a calculated one from the Alexandria database"}, "values": {"plasma_frequency_eV": 4.73, "rms_fermi_velocity_1e5_m_per_s": 6.29, "resistivity_times_mean_free_path_1e-16_ohm_m2": 14.7, "lowest_plasma_frequency_eV": 4.32, "highest_plasma_frequency_eV": 5.08, "resistivity_times_mean_free_path_along_best_axis_1e-16_ohm_m2": 13.7, "resistivity_times_mean_free_path_along_worst_axis_1e-16_ohm_m2": 16.8}, "ground_state": {"method": "r²SCAN", "program": "dft", "energy_above_hull_meV_per_atom": 134, "magnetic_order": "none"}, "notes_on_the_results": {"notes": ["The plasma frequency is 5.08 eV along b, 4.78 at 6° from a and 4.32 at 6° from the normal to the ab plane, with a root mean square of 4.73. On their own k-mesh, these sums have 0.43 states per eV and atom at the Fermi level.", "The resistivity times λ is 13.7 × 10⁻¹⁶ Ω m² at 10° from a, 13.8 along b and 16.8 at 10° from the normal to the ab plane, with a harmonic mean of 14.7.", "The remaining notes are on the crystal's structure and ground state.", "Started from a learned potential's guess instead, DFT relaxes the crystal into another form, with space group C2/m and 20.64 Å³ per atom, which is 36 meV per atom lower, and which the energy above the hull doesn't count."]}, "run_times": {"this_property": ["r²SCAN single point with band energies, 16 runs (9 atoms, 288 k-points): from 10 s (bands at 128 k-points) to 72 s (bands at 810 k-points) on 16 vCPUs, summing to 6.8 min.", "BoltzTraP2, band interpolation and Boltzmann transport, 4 runs (9 atoms, 6 bands): from 6 s (128 irreducible k-points) to 34 s (2,431 irreducible k-points) on 4 vCPUs (AMD EPYC), summing to 60 s.", "BoltzTraP2, band interpolation and Boltzmann transport (9 atoms, 6 bands, 7,031 irreducible k-points): 2.6 min on 32 vCPUs (AMD EPYC).", "Together these used 3.3 vCPU-hours."]}}